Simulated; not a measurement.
{"formula": "W", "space_group": "Im-3m", "property": "sound speeds, the Debye temperature, and rough estimates of the thermal conductivity", "method": {"name": "Christoffel's equation for sound, starting from the crystal as relaxed in revPBE+D3", "program": "dft", "run_in": "revPBE+D3", "by_quantity": ["Debye temperature, longitudinal speed of sound, transverse speed of sound: revPBE+D3, from the elastic constants"], "in_general": "The elastic constants, from strained cells in the ground state's own method, give the speeds and the Debye temperature. Cahill's model gives the conductivity of a glass, and Slack's formula a rough one for the crystal, with no scattering calculated and the anharmonicity guessed from Poisson's ratio. In our test on 51 measured crystals, with r²SCAN's elastic constants, Slack's was typically off by a factor of 2.6, either way. The ground state's own program gives the stresses. Our own scripts fit the elastic constants to them, and apply the published formulas."}, "values": {"longitudinal_sound_speed_of_a_polycrystal_in_km/s": 5.31, "shear_sound_speed_of_a_polycrystal_in_km/s": 2.93, "Debye_mean_of_the_sound_speeds_in_km/s": 3.27, "highest_sound_speed_in_any_direction_in_km/s": 5.36, "lowest_sound_speed_in_any_direction_in_km/s": 2.89, "acoustic_impedance_of_a_polycrystal_in_MRayl": 103.9, "Debye_temperature_from_the_elastic_constants_in_K": 389, "least_lattice_thermal_conductivity_at_300_K_by_Cahill's_model_in_W/(m_K)": 0.89, "lattice_thermal_conductivity_at_300_K_by_Slack's_formula_in_W/(m_K)": null}, "structure": {"cell": {"a": 3.149}, "sites": [["W", "2a", 0, 0, 0]], "relaxed_in": "revPBE+D3", "starting_structure": "a measured one from the Crystallography Open Database"}, "notes_on_the_results": {"notes": ["Sound, from the elastic constants by the DFT code's revPBE+D3: in a polycrystal 5.31 km/s lengthwise and 2.93 in shear, from a bulk modulus of 328 GPa, a shear modulus of 168 GPa and a density of 19.55 g/cm³. Its acoustic impedance is 103.9 MRayl.", "The three waves' speeds in km/s are 5.36, 2.89 and 2.89 along a. Over all directions they range from 2.89 to 5.36.", "Debye temperature: 389 K, from a mean speed of 3.27 km/s, which is over the single crystal's directions and weights the slowest waves most.", "Cahill's model gives 0.89 W/(m K) at 300 K for the conductivity that its lattice would have as a glass, which is roughly the least that it could have.", "In revPBE+D3 it is a metal, whose electrons carry and scatter heat, so Slack's estimate is left out."]}, "run_times": {"this_calculation": ["revPBE+D3 relaxation in a fixed cell for the elastic constants, 2 runs (1 atom, 30×30×30 k-mesh, 1 step): 6 to 12 s each on 4 vCPUs."]}}